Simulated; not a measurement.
{"formula": "As2Se3", "space_group": "P2_1/c", "property": "point defect", "of": {"defect": "N on Se's site", "site": ["Se", "4e", 0.1291, 0.6195, 0.5972]}, "method": {"name": "r²SCAN+rVV10 supercell at one k-point, searched from several starting structures in PBEsol, corrected for its size, and set against HSE06's band edges, with the energies of the states that are stable or nearly so from a larger supercell of 120 atoms", "program": "VASP 6.6.1, with our DFT code for the band edges and the permittivity, and pydefect 0.10.1 for the correction", "known_error": "Twenty-four acceptors' levels were 0.26 eV from measured ones on average, and mostly too deep; formation energies were 0.5 eV off for Schottky and Frenkel pairs, nearly all in halides, and a like calculation of neutral oxygen vacancies was 0.8 eV off; those tests had no larger supercell, with which 21 acceptors' error fell from 0.22 to 0.16 eV."}, "notes": ["N₂ is taken as no richer than at 1000 K and 1 bar, and all else is at 0 K.", "Only the nearest neighbours are listed, so longer bonds may be left out. An element's sites are numbered in the order in which the structure lists them.", "The remaining notes are on the crystal's structure and ground state.", "The gap in r²SCAN+rVV10 is typically 20 to 30% too narrow, by our tests."], "caution": "Some of these results are doubtful; see the notes after them.", "structure": {"cell": {"a": 4.327, "b": 10.001, "c": 12.799, "beta": 109.23}, "sites": [["As", "4e", 0.1074, 0.1756, 0.4892], ["As", "4e", 0.374, 0.1972, 0.7646], ["Se", "4e", 0.1291, 0.6195, 0.5972], ["Se", "4e", 0.3164, 0.0914, 0.3468], ["Se", "4e", 0.4409, 0.7022, 0.3782]], "relaxed_in": "r²SCAN+rVV10", "starting_structure": "a measured one from the Crystallography Open Database"}, "values": {"host_band_gap_eV": 2.0, "stable_charges": [1, -1], "further_charges_may_be_stable": true, "transition_levels": [{"charges": "+1/-1", "above_valence_band_eV": 0.42, "below_conduction_band_eV": 1.58}], "formation_energy_with_fermi_level_at_valence_band_top_eV": {"+1": 2.44, "-1": 3.29}, "formation_energy_with_fermi_level_in_mid_gap_eV": 2.29, "growth_for_these_energies": {"favours_the_defect": "most", "chemical_potentials_from_elements_at_0_K_eV": {"N": -1.03, "Se": -0.23}, "in_equilibrium_with": ["elemental As", "N₂ gas at 1000 K and 1 bar"]}}, "ground_state": {"method": "r²SCAN+rVV10", "program": "our DFT code", "energy_above_hull_meV_per_atom": 0, "magnetic_order": "none"}, "notes_on_the_results": {"notes": ["Charges from +1 to −1 were calculated, in a supercell of 60 atoms whose images lie 10.0 Å apart. There, at one mean-value k-point, away from Γ, VASP relaxed 48 defect structures with PBEsol, and then, with r²SCAN+rVV10, the best at each charge that the defect held. A relaxation stops, often at its first step in the second functional, once it is predicted to gain under 4 meV more in the first or 8 meV in the second, and that gain is counted. One that runs out of steps may have up to 50 meV left. The size correction (after Kumagai and Oba) uses a static permittivity of 7.4 to 14.9 by axis. Each of three sites of Se had its own search through the charges. The numbers here are for the site Se1, on which the defect costs least in r²SCAN+rVV10, to within 0.05 eV, at a charge of +1.", "Aligned by the mean electrostatic potential, HSE06's valence-band top lies 0.24 eV below r²SCAN+rVV10's, and its conduction-band bottom 0.27 eV above r²SCAN+rVV10's, whose gap is 1.49 eV with the supercell's settings. Unless it is said below, a deep level stays put while those edges move, so its depth changes by that edge's shift.", "With r²SCAN+rVV10, VASP also relaxed the states that are stable or nearly so in a larger supercell, of 120 atoms whose images lie 15.7 Å apart, and corrected them likewise. That changed their energies by +0.09 eV at +1, +0.03 eV at 0, +0.05 eV at 0 with the hole trapped and +0.03 eV at −1. The results include those changes, while the structures, the relaxation that follows a capture and any other state's energy are the first cell's. Counting from the valence-band top, the first cell alone gave (+1/−1) at 0.45 eV.", "The level (+1/−1) takes more than one electron at once, but there the charge 0 lies 0.07 eV higher with its hole self-trapped (and its self-interaction taken out), so near that a negative U isn't shown.", "At a charge of −1, it has 2 As at 1.76 to 1.80 Å, where Se had 2 As at 2.39 to 2.42 Å, and lies 0.5 Å off the site. At a charge of +1, it has 3 As at 1.90 Å, where Se had 2 As at 2.39 to 2.42 Å, and lies 1.1 Å off the site, and 2 As atoms have moved 0.6 to 0.8 Å towards the defect's site.", "The following capture's numbers are only for information, and aren't settled, since one of its two states is never stable. At a charge of 0 the defect can capture an electron from the conduction-band bottom, which frees 1.65 eV. The atoms then move, by 4.0 amu^½ Å in mass-weighted distance, and give 0.25 eV to phonons, so the emission peaks at 1.39 eV. Of that relaxation, 0.04 eV is the correction for the cell's size, mostly for the ions' polarisation beyond it. The motion and its forces are only those within the cell. By the forces that set off that motion, the phonons' mean energy is 32 meV, and so the Huang–Rhys factor is 7.9. That makes the band 0.21 eV wide at half its height in the cold, and 0.29 eV at 300 K. The two states' parabolas cross 1.9 eV up, which is the classical barrier to capture without light. Any error in HSE06's gap passes into these energies. This capture is at the level (0/−1), 0.35 eV above the valence-band top and 1.65 eV below the conduction-band bottom. That isn't among the levels above, since the state at a charge of 0 misses being stable by 0.07 eV where it comes nearest. In that state the hole traps itself. 26% of its orbital is on one N, with 39% in all on three Se and 9% on one As, up to 6.4 Å away. The N's 2 bonds to As, of 1.76 to 1.80 Å, lengthen by between 0.00 and 0.04 Å.", "At a charge of +1 at least one starting structure didn't settle, or rearranged the whole cell, and is left out.", "The levels on the other sites are only for information, and are from r²SCAN+rVV10's energies in the first supercell, counted from HSE06's valence-band top. On Se2 it costs 0.24 eV more in mid-gap, and has (+1/−1) at 0.40 eV. On Se3 it costs 0.72 eV more in mid-gap, and has (+1/0) unsettled at 0.19 eV; (0/−1) at 0.65 eV.", "With the Fermi level at the valence-band top, the formation energy is 2.94 eV at a charge of 0. By these runs that charge is never stable."]}, "run_times": {"this_property": ["Our DFT code, r²SCAN single point (20 atoms, 20 k-points): 11 s on 4 vCPUs (AMD EPYC).", "Our DFT code, r²SCAN single point (20 atoms, 84 k-points): 28 s on 16 vCPUs (Intel Xeon).", "Our DFT code, r²SCAN single point with band energies, 4 runs (20 atoms): from 7 s (48 k-points, bands at 4 k-points) to 19 s (20 k-points, bands at 61 k-points) on 16 vCPUs, summing to 57 s.", "Our DFT code, HSE06 single point with band energies (20 atoms, 24 k-points, bands at 6 k-points): 3.5 min on 32 vCPUs (AMD EPYC).", "Our DFT code, r²SCAN DFPT Γ-point phonons, permittivity and Born charges with their ground state (20 atoms, 45 k-points, 140-point k-mesh for the density and further k-points of its own for the field's response): 4.2 min on 16 vCPUs (AMD EPYC).", "pydefect, finite-size charge corrections, 67 runs: 2 to 6 s each on 4 vCPUs, summing to 2.8 min.", "Its runs, timed or not, include those on the perfect crystal, and any on an element, but not those behind its hull of competing phases."]}}